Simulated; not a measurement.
{"property": "formation energy and charge levels of a defect in a 2D semiconductor or insulator", "host": "monolayer MoTe₂ (2H)", "formula": "MoTe2", "defect": "Mn on a site of Mo beside O on a site of Te", "symbol": "Mn_Mo–O_Te", "series": ["Atoms on a site of Mo, beside O on a site of Te, in monolayer MoTe₂, with what is put in changing", "Monolayers with Mn on the site of a cation beside O on the site of an anion, with the host changing"], "method": "Plane-wave PAW DFT in our DFT code, on a free-standing monolayer that repeats only in its plane, with no symmetry and no vibrations. r²SCAN+rVV10 made 78 rough relaxations in a cell of 36 sites at one k-point, from different sites, remade bonds, random moves and net spins, and from the lowest neutral shapes among 120 relaxations in a learned potential. The search had no starts from the learned potential PET-MAD. In 3,051 other cases its starts gave a neutral form over 0.1 eV (4% of a typical gap) below the other first starts' in 1.0%, and such a form of another defect in 2.4%. That test covered only neutral states. r²SCAN+rVV10 relaxed the lowest few at each charge in the main cell of 108 sites at Γ, and HSE06, which has no dispersion here, relaxed the lowest few of those, and each charge's shape at the next. r²SCAN+rVV10 also tried HSE06's lowest. rev-vdW-DF2 relaxed only r²SCAN+rVV10's lowest, or failing that HSE06's. Each of these three functionals has its own lattice, which is held. Forces were brought under 0.025 eV/Å. The charges from −2 to +2 were tried. The screened hybrid is a single point on HSE06's structure. It is r²SCAN with a share of exact exchange that follows the sheet's calculated screening, from 5% at short range to 100% at long range. Spin–orbit coupling is only in the values that name it, which are single points with any moment along the normal. Each listed charge's lowest state in the main cell was tested by our DFT code's search for lower electronic states. A charged cell is corrected to a lone defect by our own form of the dielectric-slab correction (after Komsa and others, Phys. Rev. X 4, 031044), with r²SCAN+rVV10's static polarisabilities and the far atoms' potentials.", "lab_check_and_known_error": "This kind missed its lab check for levels, sites and ionisation energies, and passed it for the type of doping. The levels were measured by tunnelling in Mo and W dichalcogenides on substrates, while these sheets are free, and are themselves uncertain by 0.1 to 0.35 eV. With spin–orbit shifts added, HSE06's one-electron levels missed 21 measured depths by 0.30 eV on average (14% of the gap, against a mark of 10%), mostly by being shallower, and ordered 87% of clearly different pairs rightly. Its charge transition levels missed 12 by 0.29 eV (15%), the screened hybrid's by 0.27 (14%), and both ordered only 55% rightly. HSE06 had the measured type of doping in 24 of 26 cases, and the site, shape or spin in 10 of 14, some of them measured on thicker crystals, and two hosts' ionisation energies missed by 3% on average. Before doubtful measurements were set aside those were 25 of 29, 10 of 15 and, for three hosts, 6%. No formation energy was checked against a measurement. In r²SCAN+rVV10, and mostly in Mo and W dichalcogenides, a cell about twice as large moved formation energies and levels by 0.02 eV on average (under 1% of the mean energy or gap), though a shallow carrier's can move by 0.2. In that functional VASP repeated 49 formation energies to 0.02 eV on average (0.7% of their mean size), and 99 levels to under 0.01 eV (0.3% of the gap). In 59 cases from across this kind, a search with three times the starts found an HSE06 state that was over 0.1 eV lower (4% of a typical gap) at 10 of 195 charges, by up to 0.85 eV, though at none in a Mo or W dichalcogenide.", "definitions": "A defect counts as named while its guests stay near their sites and no other atom leaves its own by most of a bond. Other defects of the same atoms, such as swaps, weren't searched in full. Charge transition levels are thermodynamic, between the lowest shapes and spins found at each charge, and include the weakly screened energy of charging a sheet in vacuum. Of the band gaps, only the screened hybrid's and G₀W₀'s have that energy too, so a level just beyond another method's edge (a negative depth) can be inside a free sheet's gap. The screened hybrid's depths can be a few tenths of an eV too large, as its gap is mostly wider than G₀W₀'s and lacks spin–orbit coupling. A substrate or a dielectric would narrow the gap, and make donors and acceptors shallower. A carrier spreads over the cell if its mean weight on the outer half of the atoms is over 60% of that on all. A charge that is only such a carrier isn't counted, and a method that doesn't hold a charge has no value for its levels. A defect that is positive at mid-gap acts as a donor, and one that is negative as an acceptor, while a neutral one may still be a deep trap. There two charges are given where a level lies within 0.1 eV, and a neutral defect's spread carrier counts as given up. The screening length is 2π times the in-plane polarisability. One-electron levels are Kohn–Sham eigenvalues above that method's valence band, aligned by the far atoms with no charge correction. They're among the ten bands on either side of the last filled one, less those that spread over the cell. Without spin or spin–orbit coupling each holds two electrons. HSE06's solid reservoirs have r²SCAN+rVV10's cells, which are scaled to its own minimum unless they hold layers, chains or molecules. In a limit that is rich in one of the host's elements, the monolayer sets the other's, and no further compound is considered. A method in which the monolayer is unstable against its elements has no such limits. Heights count from the bent sheet, and nearest atoms are in Å from the defect's middle, with z along the normal. Moments are Hirshfeld's. A small v is a vacancy.", "notes": ["The functionals differ over magnetic metals, and HSE06 suits them least, so formation energies from metallic Mn are less sure, though the levels don't rest on that. In HSE06, r²SCAN+rVV10 and rev-vdW-DF2 that metal has 4.0, 2.8 and 0.5 μB, and a cohesion of 2.3, 3.3 and 4.0 eV an atom.", "Mn_Mo–O_Te(+1) has opposed moments in HSE06, which favours them, so it may be a broken-symmetry stand-in for the true spin state. Its largest moment is 3.7 μB there, and 3.0 in r²SCAN+rVV10.", "Mn_Mo–O_Te(+1) ended with other moments in rev-vdW-DF2 than it started with.", "Mn_Mo–O_Te(0) has opposed moments in HSE06, which favours them, so it may be a broken-symmetry stand-in for the true spin state. Its largest moment is 3.7 μB there, and 3.0 in r²SCAN+rVV10.", "Mn_Mo–O_Te(0) ended with other moments in rev-vdW-DF2 than it started with.", "Mn_Mo–O_Te(-1) has opposed moments in HSE06, which favours them, so it may be a broken-symmetry stand-in for the true spin state. Its largest moment is 4.0 μB there, and 3.1 in r²SCAN+rVV10.", "Mn_Mo–O_Te(-1) ended with other moments in rev-vdW-DF2 than it started with.", "Mn_Mo–O_Te(-2) has another spin within 0.05 eV in HSE06, so its spin is undecided.", "Mn_Mo–O_Te(-2) has opposed moments in HSE06, which favours them, so it may be a broken-symmetry stand-in for the true spin state. Its largest moment is 4.1 μB there, and 3.7 in r²SCAN+rVV10.", "Mn_Mo–O_Te(-2) ended with other moments in rev-vdW-DF2 than it started with.", "At the charge +2, r²SCAN+rVV10 didn't hold a further hole at the defect.", "In the screened hybrid the charge -2 isn't listed as stable, since it's the lowest only at Fermi levels where the perfect sheet itself traps carriers, or within 0.05 eV of those."], "host_values": {"lattice_constants_Å": {"HSE06": [3.512], "r²SCAN+rVV10": [3.54], "rev-vdW-DF2": [3.538]}, "bonds_in_HSE06_Å": {"Mo–Te": [2.7]}, "band_gap_eV": {"HSE06": 1.57, "screened hybrid": 1.9, "r²SCAN+rVV10": 1.17, "rev-vdW-DF2": 1.11, "r²SCAN+rVV10 with spin–orbit coupling": 1.04, "G₀W₀ from r²SCAN, on HSE06's structure": 1.67}, "valence_band_from_the_vacuum_eV": {"HSE06": -5.22, "screened hybrid": -5.4, "r²SCAN+rVV10": -5.08, "rev-vdW-DF2": -5.08, "r²SCAN+rVV10 with spin–orbit coupling": -4.95}, "static_screening_length_in_r²SCAN+rVV10_Å": 67.6, "carriers_trapped_by_the_perfect_sheet": {"about": "In the same cells and methods, the sheet with no defect was searched for a pair of holes or of electrons that traps itself, from joined atoms and broken bonds, and in HSE06 for a single carrier, from a few distortions. A positive depth means that they are lower trapped than in the band, and a negative one that the state is metastable. No barrier to trapping was calculated, and none of this was checked against a measurement.", "states": [{"carriers": "an electron", "structure_in_HSE06": "No bond is made or broken. The largest moment is 0.78 μB, on Mo.", "transition": "(0/-1)", "below_the_conduction_band_eV": {"HSE06": -0.06, "screened hybrid": 0.02}}, {"carriers": "two electrons", "structure_in_HSE06": "No bond is made or broken. The largest moment is 0.80 μB, on Mo.", "transition": "(0/-2)", "below_the_conduction_band_eV": {"HSE06": -0.33, "screened hybrid": -0.24}}]}, "formation_energy_eV_per_formula_unit": {"HSE06": -1.0, "r²SCAN+rVV10": -0.66, "rev-vdW-DF2": -0.53}}, "formation_energy_when_neutral_eV": {"from α-Mn, O₂ gas, bcc Mo and solid Te (P3_121)": {"HSE06": -0.3, "r²SCAN+rVV10": -1.0, "rev-vdW-DF2": -0.87}, "on the two limits": "They are lower bounds, since a guest's own compounds with the host's elements may form first, which can raise them by several eV.", "Mo-rich, with Mn from α-Mn and O from O₂ gas": {"HSE06": -0.8, "r²SCAN+rVV10": -1.33, "rev-vdW-DF2": -1.13}, "Te-rich, with Mn from α-Mn and O from O₂ gas": {"HSE06": -1.3, "r²SCAN+rVV10": -1.66, "rev-vdW-DF2": -1.4}}, "energy_to_part_it_into_its_two_neutral_defects_eV": {"HSE06": 0.11, "r²SCAN+rVV10": 0.03, "rev-vdW-DF2": -0.04}, "charge_with_the_Fermi_level_at_mid_gap": {"HSE06": "0 or -1", "screened hybrid": "0", "r²SCAN+rVV10": "0", "rev-vdW-DF2": "0"}, "charges_stable_within_the_gap": {"HSE06": [1, 0, -1], "screened hybrid": [1, 0, -1]}, "charge_transition_levels": [{"transition": "(+1/0)", "from_the_vacuum_eV": {"HSE06": -4.96, "screened hybrid": -4.91, "r²SCAN+rVV10": -4.98, "rev-vdW-DF2": -5.05, "r²SCAN+rVV10 with spin–orbit coupling": -4.96}, "above_the_valence_band_eV": {"HSE06": 0.26, "screened hybrid": 0.49, "r²SCAN+rVV10": 0.09, "rev-vdW-DF2": 0.03, "r²SCAN+rVV10 with spin–orbit coupling": -0.01}, "below_the_conduction_band_eV": {"HSE06": 1.31, "screened hybrid": 1.42, "r²SCAN+rVV10": 1.08, "rev-vdW-DF2": 1.08, "r²SCAN+rVV10 with spin–orbit coupling": 1.05}}, {"transition": "(0/-1)", "from_the_vacuum_eV": {"HSE06": -4.37, "screened hybrid": -4.21, "r²SCAN+rVV10": -4.25, "rev-vdW-DF2": -4.2, "r²SCAN+rVV10 with spin–orbit coupling": -4.23}, "above_the_valence_band_eV": {"HSE06": 0.84, "screened hybrid": 1.19, "r²SCAN+rVV10": 0.83, "rev-vdW-DF2": 0.88, "r²SCAN+rVV10 with spin–orbit coupling": 0.72}, "below_the_conduction_band_eV": {"HSE06": 0.73, "screened hybrid": 0.71, "r²SCAN+rVV10": 0.35, "rev-vdW-DF2": 0.22, "r²SCAN+rVV10 with spin–orbit coupling": 0.32}}, {"transition": "(-1/-2)", "from_the_vacuum_eV": {"HSE06": -3.58, "screened hybrid": -3.51, "r²SCAN+rVV10": -3.44, "rev-vdW-DF2": -3.32, "r²SCAN+rVV10 with spin–orbit coupling": -3.43}, "above_the_valence_band_eV": {"HSE06": 1.64, "screened hybrid": 1.89, "r²SCAN+rVV10": 1.64, "rev-vdW-DF2": 1.76, "r²SCAN+rVV10 with spin–orbit coupling": 1.51}, "below_the_conduction_band_eV": {"HSE06": -0.07, "screened hybrid": 0.01, "r²SCAN+rVV10": -0.46, "rev-vdW-DF2": -0.65, "r²SCAN+rVV10 with spin–orbit coupling": -0.48}, "notes_on_the_results": {"caution": ["In HSE06 and the screened hybrid the perfect sheet's own level for trapped electrons is deeper than this one or within 0.2 eV of it, so in this step the defect holds them little better, if at all."]}}], "agreement_of_the_methods": "HSE06, r²SCAN+rVV10 and rev-vdW-DF2 agree on the sign of the formation energy from the elements, and span 0.70 eV, or 70% of the largest. HSE06, screened hybrid, r²SCAN+rVV10 and rev-vdW-DF2 agree on its charge at mid-gap, though a level lies close to there. From the vacuum, the 4 functionals' (+1/0) levels span 0.14 eV, or 9% of HSE06's gap. From the vacuum, the 4 functionals' (0/-1) levels span 0.17 eV, or 11% of HSE06's gap. From the vacuum, the 4 functionals' (-1/-2) levels span 0.26 eV, or 17% of HSE06's gap.", "states": [{"charge": 1, "method": "HSE06", "net_spin_μB": 0, "structure": "One Mn lies 0.05 Å along the normal and 0.36 Å sideways from a site of Mo, with 1 O at 1.98 Å, 5 Te at 2.71 and 2.77 (×4) Å and 2 Mo at 3.10 Å. One O lies 0.93 Å inwards and 0.11 Å sideways from a site of Te, with 1 Mn at 1.98 Å and 2 Mo at 2.04 Å. The two sites are 2.71 Å apart. Of the host's atoms, these have drawn together: Mo–Mo from 3.51 to 3.16 Å. The Mn and the O are 1.99 Å apart.", "largest_moments_μB": ["Mn 3.69", "Mo -0.56", "Mo -0.55", "Mo -0.50", "Mo -0.50", "Mo -0.37", "Mo -0.36"], "Bader_charges_e": ["Mn +0.97", "O -1.16"], "one_electron_levels_in_the_gap_eV": {"HSE06": ["0.79: up, empty, 52% on Te, 29% on Mo, 15% on Mn", "0.92: up, empty, 58% on Mo, 38% on Te", "1.14 (×2): up, empty, 48% on Mo, 43% on Te, 6% on Mn", "1.18: up, empty, 52% on Te, 40% on Mo, 7% on Mn", "1.16: down, empty, 76% on Mo, 23% on Te", "1.50: down, empty, 62% on Mo, 34% on Te", "1.55: down, empty, 63% on Mo, 36% on Te"], "r²SCAN+rVV10 with spin–orbit coupling": ["0.36: empty", "0.52: empty", "0.68: empty", "0.72: empty", "0.81: empty", "0.87: empty"]}, "charge_correction_eV": 0.63, "nearest_atoms": ["Mn 0.00 -0.89 -0.12", "O 0.00 0.89 0.76", "Mo 1.58 1.78 -0.16", "Mo -1.58 1.78 -0.16", "Te 1.69 -2.21 1.64", "Te -1.70 -2.21 1.64", "Te 1.75 -2.28 -1.76", "Te -1.75 -2.28 -1.76", "Te 0.00 0.85 -2.20", "Te 3.37 0.81 1.70", "Te -3.37 0.81 1.70", "Te -1.70 3.75 1.71", "Te 1.70 3.75 1.71", "Mo 3.57 -1.24 -0.05", "Mo -3.57 -1.24 -0.05", "Mo 1.80 -4.39 -0.01", "Mo -1.80 -4.39 -0.01", "Mo 0.00 4.83 -0.09"], "next_states_found": [{"higher_by_eV": {"HSE06": 0.67}, "net_spin_μB": 6, "structure": "One Mn lies 0.31 Å sideways from a site of Mo, with 1 O at 2.03 Å, 5 Te at 2.78 Å and 2 Mo at 3.23 Å. One O lies 0.97 Å inwards and 0.15 Å sideways from a site of Te, with 1 Mn at 2.03 Å and 2 Mo at 2.04 Å. The two sites are 2.71 Å apart. Of the host's atoms, these have drawn together: Mo–Mo from 3.51 to 3.16 Å. The Mn and the O are 2.02 Å apart."}]}, {"charge": 0, "method": "HSE06", "net_spin_μB": 1, "structure": "One Mn lies 0.40 Å sideways from a site of Mo, with 1 O at 1.99 Å, 5 Te at 2.70, 2.76 (×2) and 2.79 (×2) Å and 2 Mo at 3.09 Å. One O lies 0.92 Å inwards and 0.16 Å sideways from a site of Te, with 1 Mn at 1.99 Å and 2 Mo at 2.02 Å. The two sites are 2.70 Å apart. Of the host's atoms, these have drawn together: Mo–Mo from 3.51 to 3.15 Å. The Mn and the O are 1.99 Å apart.", "largest_moments_μB": ["Mn 3.72", "Mo 0.59", "Mo -0.57", "Mo -0.56", "Mo -0.54", "Mo -0.39", "Mo -0.36"], "Bader_charges_e": ["Mn +0.96", "O -1.16"], "one_electron_levels_in_the_gap_eV": {"HSE06": ["0.16: up, filled, 68% on Mo, 28% on Te", "0.87: up, empty, 64% on Te, 19% on Mo, 15% on Mn", "1.11: up, empty, 64% on Mo, 25% on Te, 6% on Mn, 5% on O", "1.27 (×2): up, empty, 56% on Te, 36% on Mo, 7% on Mn", "0.12: down, filled, 69% on Mo, 29% on Te", "1.32: down, empty, 75% on Mo, 24% on Te", "1.53: down, empty, 64% on Mo, 32% on Te"], "r²SCAN+rVV10 with spin–orbit coupling": ["0.09: filled", "0.12: filled", "0.56: empty", "0.77: empty", "0.83: empty", "1.00: empty"]}, "nearest_atoms": ["Mn 0.01 -0.89 -0.12", "O -0.01 0.89 0.77", "Mo 1.56 1.78 -0.15", "Mo -1.59 1.76 -0.15", "Te -1.68 -2.25 1.64", "Te 1.66 -2.25 1.65", "Te -1.73 -2.33 -1.74", "Te 1.71 -2.32 -1.75", "Te -0.01 0.82 -2.20", "Te -3.37 0.77 1.69", "Te 3.35 0.77 1.69", "Te 1.69 3.73 1.71", "Te -1.71 3.72 1.71", "Mo -3.56 -1.28 -0.04", "Mo 3.55 -1.29 -0.05", "Mo 1.76 -4.44 -0.02", "Mo -1.79 -4.44 -0.03", "Mo -0.01 4.80 -0.09"], "next_states_found": [{"higher_by_eV": {"HSE06": 0.1}, "net_spin_μB": 3, "structure": "One Mn lies 0.40 Å sideways from a site of Mo, with 1 O at 1.97 Å, 5 Te at 2.68 and 2.79 (×4) Å and 2 Mo at 3.07 Å. One O lies 0.92 Å inwards and 0.13 Å sideways from a site of Te, with 1 Mn at 1.97 Å and 2 Mo at 2.03 Å. The two sites are 2.71 Å apart. The Mn and the O are 1.97 Å apart. Its moments are opposed (a broken-symmetry state), so this isn't a true gap between multiplets."}, {"higher_by_eV": {"HSE06": 0.32}, "net_spin_μB": 5, "structure": "One Mn lies 0.42 Å sideways from a site of Mo, with 1 O at 2.00 Å, 5 Te at 2.73, 2.75 (×2), 2.84 and 2.86 Å and 3 Mo at 3.03, 3.21 and 3.48 Å. One O lies 0.94 Å inwards and 0.17 Å sideways from a site of Te, with 1 Mn at 2.00 Å and 2 Mo at 2.00 and 2.06 Å. The two sites are 2.70 Å apart. The Mn and the O are 2.00 Å apart. Its moments are opposed (a broken-symmetry state), so this isn't a true gap between multiplets."}]}, {"charge": -1, "method": "HSE06", "net_spin_μB": 2, "structure": "One Mn lies 0.35 Å sideways from a site of Mo, with 1 O at 2.06 Å, 5 Te at 2.77 (×2), 2.79 (×2) and 2.94 Å and 2 Mo at 3.17 Å. One O lies 0.95 Å inwards and 0.22 Å sideways from a site of Te, with 2 Mo at 2.00 Å and 1 Mn at 2.06 Å. The two sites are 2.71 Å apart. Of the host's atoms, these have drawn together: Mo–Mo from 3.51 to 3.12 Å. The Mn and the O are 2.07 Å apart.", "largest_moments_μB": ["Mn 4.05", "Mo 0.69", "Mo -0.61", "Mo -0.57", "Mo -0.55", "Mo -0.49", "Mo -0.37"], "Bader_charges_e": ["Mn +1.02", "O -1.17"], "one_electron_levels_in_the_gap_eV": {"HSE06": ["0.17: up, filled, 60% on Mo, 34% on Te", "0.34: up, filled, 64% on Te, 26% on Mo, 9% on Mn", "1.26: up, empty, 67% on Mo, 25% on Te", "1.32: up, empty, 71% on Te, 20% on Mo, 10% on Mn", "1.39: up, empty, 54% on Mo, 40% on Te, 5% on Mn", "0.02: down, filled, 67% on Mo, 26% on Te", "0.18: down, filled, 66% on Mo, 31% on Te", "1.33: down, empty, 73% on Mo, 26% on Te"], "r²SCAN+rVV10 with spin–orbit coupling": ["0.02: filled", "0.15 (×2): filled", "0.35: filled", "0.86: empty", "0.89: empty"]}, "charge_correction_eV": 0.65, "nearest_atoms": ["Mn 0.01 -0.95 -0.08", "O -0.01 0.95 0.73", "Mo 1.54 1.81 -0.19", "Mo -1.58 1.79 -0.19", "Te -1.69 -2.30 1.69", "Te 1.68 -2.29 1.70", "Te -1.71 -2.35 -1.76", "Te 1.70 -2.35 -1.76", "Te -0.01 0.97 -2.31", "Te -3.34 0.76 1.67", "Te 3.31 0.76 1.65", "Te -1.71 3.74 1.69", "Te 1.69 3.74 1.70", "Mo -3.53 -1.32 -0.05", "Mo 3.53 -1.33 -0.05", "Mo 1.79 -4.45 -0.01", "Mo -1.83 -4.45 0.00", "Mo -0.01 4.82 -0.10"], "next_states_found": [{"higher_by_eV": {"HSE06": 0.09}, "net_spin_μB": 2, "structure": "One Mn lies 0.45 Å sideways from a site of Mo, with 1 O at 1.95 Å, 5 Te at 2.69, 2.77 and 2.79 (×3) Å and 2 Mo at 3.05 and 3.10 Å. One O lies 0.92 Å inwards and 0.16 Å sideways from a site of Te, with 1 Mn at 1.95 Å and 2 Mo at 2.04 Å. The two sites are 2.71 Å apart. Of the host's atoms, these have drawn together: Mo–Mo from 3.51 to 3.15 Å. The Mn and the O are 1.95 Å apart. Its moments are opposed (a broken-symmetry state), so this isn't a true gap between multiplets."}, {"higher_by_eV": {"HSE06": 0.1}, "net_spin_μB": 4, "structure": "One Mn lies 0.44 Å sideways from a site of Mo, with 1 O at 1.94 Å, 5 Te at 2.68 and 2.80 (×4) Å and 2 Mo at 3.08 Å. One O lies 0.92 Å inwards and 0.14 Å sideways from a site of Te, with 1 Mn at 1.94 Å and 2 Mo at 2.04 Å. The two sites are 2.71 Å apart. Of the host's atoms, these have drawn together: Mo–Mo from 3.51 to 3.16 Å. The Mn and the O are 1.94 Å apart. Its moments are opposed (a broken-symmetry state), so this isn't a true gap between multiplets."}]}, {"charge": -2, "method": "HSE06", "net_spin_μB": 3, "structure": "One Mn lies 0.37 Å sideways from a site of Mo, with 1 O at 2.05 Å, 5 Te at 2.76, 2.79 (×2), 2.80 and 2.94 Å and 3 Mo at 3.13, 3.23 and 3.49 Å. One O lies 0.96 Å inwards and 0.22 Å sideways from a site of Te, with 2 Mo at 2.00 and 2.02 Å and 1 Mn at 2.05 Å. The two sites are 2.70 Å apart. Of the host's atoms, these have drawn together: Mo–Mo from 3.51 to 3.12 Å. The Mn and the O are 2.04 Å apart.", "largest_moments_μB": ["Mn 4.09", "Mo 0.75", "Mo -0.71", "Mo 0.71", "Mo -0.70", "Mo -0.56", "Te -0.18"], "Bader_charges_e": ["Mn +1.04", "O -1.18"], "one_electron_levels_in_the_gap_eV": {"HSE06": ["0.21: up, filled, 62% on Mo, 33% on Te", "0.37: up, filled, 48% on Mo, 46% on Te, 5% on Mn", "0.52: up, filled, 51% on Te, 37% on Mo, 8% on Mn", "1.39: up, empty, 51% on Te, 42% on Mo, 7% on Mn", "1.43: up, empty, 62% on Te, 30% on Mo, 8% on Mn", "0.22: down, filled, 66% on Mo, 30% on Te", "0.33: down, filled, 58% on Mo, 33% on Te, 5% on Mn"], "r²SCAN+rVV10 with spin–orbit coupling": ["0.01: filled", "0.20: filled", "0.26 (×2): filled", "0.41: filled", "0.58: filled", "0.96: empty"]}, "charge_correction_eV": 2.62, "nearest_atoms": ["Mn -0.03 -0.94 -0.07", "O 0.03 0.94 0.73", "Mo -1.53 1.80 -0.18", "Mo 1.59 1.84 -0.19", "Te 1.72 -2.26 1.67", "Te -1.67 -2.32 1.71", "Te 1.74 -2.32 -1.73", "Te -1.68 -2.36 -1.76", "Te 0.04 0.95 -2.31", "Te -3.28 0.75 1.66", "Te 3.36 0.76 1.65", "Te -1.66 3.74 1.70", "Te 1.74 3.75 1.71", "Mo -3.50 -1.34 -0.05", "Mo 3.66 -1.35 -0.04", "Mo 1.86 -4.45 0.00", "Mo -1.80 -4.45 0.00", "Mo 0.04 4.83 -0.10", "Te -3.41 0.73 -1.82"], "next_states_found": [{"higher_by_eV": {"HSE06": 0.03}, "net_spin_μB": 5, "structure": "One Mn lies 0.39 Å sideways from a site of Mo, with 1 O at 2.02 Å, 5 Te at 2.80 (×2), 2.82 (×2) and 2.90 Å and 2 Mo at 3.15 Å. One O lies 0.94 Å inwards and 0.22 Å sideways from a site of Te, with 1 Mn at 2.02 Å and 2 Mo at 2.02 Å. The two sites are 2.71 Å apart. Of the host's atoms, these have drawn together: Mo–Mo from 3.51 to 3.13 Å. The Mn and the O are 2.02 Å apart. Its moments are opposed (a broken-symmetry state), so this isn't a true gap between multiplets."}, {"higher_by_eV": {"HSE06": 0.14}, "net_spin_μB": 1, "structure": "One Mn lies 0.30 Å sideways from a site of Mo, with 1 O at 2.11 Å, 5 Te at 2.76 (×2), 2.78 (×2) and 3.00 Å and 2 Mo at 3.25 Å. One O lies 0.98 Å inwards and 0.25 Å sideways from a site of Te, with 2 Mo at 1.99 Å and 1 Mn at 2.11 Å. The two sites are 2.71 Å apart. Of the host's atoms, these have drawn together: Mo–Mo from 3.51 to 3.08 Å. The Mn and the O are 2.12 Å apart. Its moments are opposed (a broken-symmetry state), so this isn't a true gap between multiplets."}]}], "lowest_neutral_shapes_of_the_search": [{"method": "r²SCAN+rVV10, roughly, in the small cell", "above_the_lowest_eV": 0.0, "net_spin_μB": 1, "structure": "One Mn lies 0.06 Å along the normal and 0.41 Å sideways from a site of Mo, with 1 O at 1.98 Å, 5 Te at 2.65, 2.71 (×2) and 2.76 (×2) Å and 2 Mo at 3.08 Å. One O lies 0.90 Å inwards and 0.11 Å sideways from a site of Te, with 1 Mn at 1.98 Å and 2 Mo at 2.04 Å. The two sites are 2.71 Å apart. Of the host's atoms, these have drawn together: Mo–Mo from 3.54 to 3.17 Å. The Mn and the O are 1.98 Å apart."}, {"method": "r²SCAN+rVV10, roughly, in the small cell", "above_the_lowest_eV": 0.4, "net_spin_μB": 5, "structure": "One Mn lies 0.45 Å sideways from a site of Mo, with 1 O at 1.98 Å, 5 Te at 2.70 (×2), 2.72 and 2.84 (×2) Å and 3 Mo at 3.00, 3.25 and 3.43 Å. One O lies 0.92 Å inwards and 0.12 Å sideways from a site of Te, with 1 Mn at 1.98 Å and 2 Mo at 2.04 and 2.06 Å. The two sites are 2.71 Å apart. Of the host's atoms, these have drawn together: Mo–Mo from 3.54 to 3.17 Å. The Mn and the O are 1.98 Å apart."}, {"method": "r²SCAN+rVV10, roughly, in the small cell", "above_the_lowest_eV": 2.18, "net_spin_μB": 3, "structure": "One Mo lies 0.17 Å from the sheet's middle plane, in a hollow, with 2 Mo at 2.69 Å and 7 Te at 2.70 (×2), 2.71, 2.74, 2.88, 2.99 and 3.16 Å. One Mn lies 0.13 Å along the normal and 0.45 Å sideways from a site of Mo, with 1 O at 1.88 Å, 5 Te at 2.69, 2.71 (×2), 2.75 and 2.90 Å and 1 Mo at 3.00 Å. One O lies 0.62 Å inwards and 0.60 Å sideways from a site of Te, with 1 Mn at 1.88 Å and 1 Mo at 1.88 Å. A site of Mo is empty, and around it Te–Te is 3.30, 3.33, 3.58, 3.63, 3.73 and 4.16 Å, against 3.54 and 3.59 Å in the perfect sheet. Of the host's atoms, these have drawn together: Mo–Mo from 3.54 to 3.18 Å. The Mn and the O are 1.89 Å apart."}], "run_times": ["r²SCAN+rVV10 single point in our DFT code (36 atoms): 14 s on 4 vCPUs (AMD EPYC).", "r²SCAN+rVV10 rough relaxations of the search, up to eight in turn, in our DFT code, 17 runs (36 atoms): 95 to 2,982 s each on 4 vCPUs (AMD EPYC 9755).", "relaxations with a learned potential, and not DFT (36 atoms): 3 s on one shared H100.", "r²SCAN+rVV10 single point in our DFT code, 6 runs (108 atoms): 46 to 388 s each on 16 vCPUs (AMD EPYC, AMD EPYC 9755).", "r²SCAN+rVV10 relaxation in our DFT code, 15 runs (108 atoms): 357 to 1,885 s each on 16 vCPUs (AMD EPYC 9755, Intel Xeon 6975P-C).", "HSE06 single point in our DFT code (108 atoms): 408 s on 16 vCPUs (AMD EPYC).", "HSE06 relaxation in our DFT code, 16 runs (108 atoms): 32 to 101 s each on one H100.", "HSE06 search for a lower electronic state in our DFT code, 5 runs (108 atoms): 141 to 248 s each on one H100.", "r²SCAN+rVV10 search for a lower electronic state in our DFT code, 4 runs (108 atoms): 814 to 2,824 s each on 16 vCPUs (AMD EPYC 9755, Intel Xeon 6975P-C).", "screened hybrid single point in our DFT code (108 atoms): 43 s on one H200.", "screened hybrid single point with a search for a lower electronic state in our DFT code, 4 runs (108 atoms): 183 to 223 s each on one H100.", "rev-vdW-DF2 single point in our DFT code (108 atoms): 52 s on 16 vCPUs (AMD EPYC).", "rev-vdW-DF2 relaxation with a search for a lower electronic state in our DFT code, 4 runs (108 atoms): 580 to 997 s each on 16 vCPUs (AMD EPYC 9755).", "r²SCAN+rVV10 spin–orbit single point in our DFT code (108 atoms): 17 s on one H100.", "r²SCAN+rVV10 spin–orbit single point with a search for a lower electronic state in our DFT code, 4 runs (108 atoms): 62 to 98 s each on one H100."]}